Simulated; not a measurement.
{"formula": "GdCu3Mn4O12", "space_group": "Im-3", "property": "electric field gradients and quadrupole couplings", "method": {"name": "r²SCAN+U (U = 3 eV on Cu and 1.7 eV on Mn)", "program": "dft", "known_error": "In our tests on 74 crystals, none a known magnet or with a U, 83 quadrupole couplings lay typically 10% from the measured ones, but small ones can be far off, and in four salts with nearly degenerate d orbitals Fe's Mössbauer splittings were mostly 1.6 to 3 times too large."}, "notes": ["The gradients are for atoms at rest. Vzz is the tensor's principal value of largest size. A coupling is the size of eQVzz/h, for the isotope's tabulated quadrupole moment Q (Stone, IAEA, INDC(NDS)-0833, 2021).", "Spin–orbit coupling is left out, which can move the gradients at and beside Gd. In our tests it moved some heavy elements' by next to nothing, and Bi's in Bi₂Se₃ by over half.", "The gradients are those of the magnetic state, whose order, uneven filling of the orbitals or slight distortion can give a site a gradient or an asymmetry that the structure's symmetry forbids. Where it makes a site's atoms differ, the largest is given. An NQR line leaves out the hyperfine field of that order, which would split it.", "The remaining notes are on the crystal's structure and ground state.", "r²SCAN+U can choose the wrong magnetic order, or give one to a crystal that really has none."], "caution": "Some of these results are doubtful; see the notes after them.", "structure": {"cell": {"a": 7.273}, "sites": [["Gd", "2a", 0, 0, 0], ["Cu", "6b", 0, 0.5, 0.5], ["Mn", "8c", 0.25, 0.25, 0.25], ["O", "24g", 0, 0.1793, 0.2986]], "relaxed_in": "r²SCAN+U (U = 3 eV on Cu and 1.7 eV on Mn)", "starting_structure": "a calculated one from the Materials Project"}, "values": {"sites": {"Gd": {"Vzz_1e21_V_per_m2": 0.0}, "Cu": {"Vzz_1e21_V_per_m2": -9.58, "asymmetry": 0.24, "Vzz_axis": "along ⟨100⟩", "isotope": "63Cu", "quadrupole_coupling_size_MHz": 50.9, "highest_NQR_line_MHz": 25.7}, "Mn": {"Vzz_1e21_V_per_m2": -1.13, "asymmetry": 0.0, "isotope": "55Mn", "quadrupole_coupling_size_MHz": 9.04, "highest_NQR_line_MHz": 2.71}, "O": {"Vzz_1e21_V_per_m2": -8.06, "asymmetry": 0.89, "isotope": "17O", "quadrupole_coupling_size_MHz": 4.99, "highest_NQR_line_MHz": 1.34}}}, "ground_state": {"method": "r²SCAN+U", "program": "dft", "energy_above_hull_meV_per_atom": 0, "magnetic_order": "ferrimagnetic", "kind_of_order_is_decided_in_this_method": false}, "notes_on_the_results": {"notes": ["By Löwdin's projections, Cu's d orbitals hold 9.29 electrons, and dxy + dx²−y² − (dxz + dyz)/2 − dz² is −0.61, with z along the axis of Vzz. These counts move charge from anions to cations, so they compare only between sites with like neighbours, and to about 0.03 electron. A positive imbalance makes Vzz more positive, but uneven p orbitals, which aren't counted, often outweigh it.", "At Mn and O, a coarser mesh of k-points may change the gradient by up to a quarter, or by 0.04 × 10²¹ V/m² where it is small.", "Where the asymmetry is near 1, Vzz's sign and axis say little.", "The remaining notes are on the crystal's structure and ground state.", "The magnetic order is undecided, since the lowest states are too close to rank with confidence.", "The Mn ions lie on a symmetry axis and, by a rough count from the net moment, may have their d level partly filled, and no run started from a Jahn–Teller distortion that alternates from ion to ion. So r²SCAN+U could have missed a gap that needs such a distortion, or an order of the orbitals or charges.", "The electrons with a U may settle in several states, and this is the lowest that a search found in this cell.", "The ground state's Fermi level lies about 0.6 eV above a gap of about 0.4 eV, with 1 electron between them for every 20 atoms.", "The crystal comes out as a metal with its U, which suits insulators: a U favours moments, and an order of charges or orbitals that would open a gap can be missed."]}, "run_times": {"this_property": ["r²SCAN+U single point with electric field gradients, 2 runs (20 atoms, spin-polarised): 53 s (8×8×8 k-mesh) and 70 s (10×10×10 k-mesh) on 16 vCPUs (AMD EPYC).", "r²SCAN+U single point (20 atoms, 8×8×8 k-mesh, spin-polarised): 51 s on 16 vCPUs (AMD EPYC).", "Together these used 46 vCPU-minutes."]}}